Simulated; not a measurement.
{"formula": "PbSnTe2", "space_group": "R3m", "property": "surface energy and band edges", "of": {"face": "(0 0 0 1)", "terminations": ["Te, with Sn at 1.63 Å beneath it as cut", "Pb, with Te at 1.77 Å beneath it as cut"]}, "method": {"name": "r²SCAN+rVV10 on a slab", "program": "dft"}, "notes": ["The cut breaks only long contacts, 17.7 Pb–Te (3.60 Å) per nm², for the two new faces together.", "The slab's two sides differ, so its energy and stress are their means, and any pair of numbers is in the order of the terminations.", "The slab is bare and stoichiometric. A learned potential (PET-OMat) chose its cut.", "The values leave out spin–orbit coupling.", "The remaining notes are on the crystal's structure and ground state.", "Without spin–orbit coupling, the gap in r²SCAN+rVV10 of a compound of Pb, Bi or Po can be far wider than the real one, as it is in PbTe and Bi₂Te₃.", "With spin–orbit coupling a gap in r²SCAN+rVV10 is usually too narrow, so it needn't be nearer the real one than the gap without."], "caution": "Some of these results are doubtful; see the notes after them.", "structure": {"cell": {"a": 4.42, "c": 24.235}, "sites": [["Pb", "3a", 0, 0, 0], ["Sn", "3a", 0, 0, 0.172], ["Te", "3a", 0, 0, 0.5937], ["Te", "3a", 0, 0, 0.7713]], "relaxed_in": "r²SCAN+rVV10", "starting_structure": "a calculated one from the Alexandria database", "slab": {"atoms": 12, "thickness_A": 24.2, "surface_cell": {"a": 4.42, "b": 4.42, "gamma": 120.0}}}, "values": {"mean_surface_energy_J_per_m2": null, "ionisation_energy_eV": null, "electron_affinity_eV": null}, "ground_state": {"method": "r²SCAN+rVV10", "program": "dft", "energy_above_hull_meV_per_atom": 58, "magnetic_order": "none"}, "notes_on_the_results": {"notes": ["As cut, the slab seems to have an electric field inside, from a polar cut or from charge that passes between its sides, and it wasn't relaxed. Another termination of this face needn't have one. Such a field tilts a slab's levels, and makes its energy depend on its thickness. So its figures are unreliable, and none is given as a value.", "The remaining notes are on the crystal's structure and ground state.", "Another structure of this formula, one from the Materials Project in space group R-3m, lies 53 meV per atom below the crystal."], "on_the_method": {"known_error": "None applies, since it gives no value."}}, "run_times": {"this_property": ["The learned potential PET-OMat, first guess at the structure, which DFT may not use (4 atoms): 7 s on 4 vCPUs (Intel Xeon).", "The learned potential PET-OMat, screening and relaxations of candidate slabs, 6 runs (at most 128 atoms): from 18 s (1 face) to 3.3 min (12 faces) on 16 vCPUs, summing to 5.7 min.", "r²SCAN+rVV10 single point, 33 runs: from 15 s (12 atoms, 169 k-points, cell with vacuum) to 3.7 min (24 atoms, 91 k-points, cell with vacuum) on 16 vCPUs, summing to 31 min.", "r²SCAN+rVV10 single point, 18 runs: from 10 s (4 atoms, 245 k-points) to 1.7 min (4 atoms, 1,716 k-points) on 4 vCPUs (AMD EPYC), summing to 11 min.", "r²SCAN+rVV10 relaxation in a fixed cell, 9 runs (cell with vacuum): from 34 s (20 atoms, 15 k-points, 7 steps) to 78 s (40 atoms, 10 k-points, 8 steps) on 16 vCPUs (AMD EPYC), summing to 7.2 min.", "r²SCAN+rVV10 single point with band energies, 4 runs (21 k-points, bands at 21 k-points, cell with vacuum): from 43 s (28 atoms) to 1.7 min (40 atoms) on 16 vCPUs, summing to 4.9 min.", "r²SCAN+rVV10 single point with band energies, 2 runs (4 atoms, bands at 1 k-point): 6 s (108 k-points) and 8 s (196 k-points) on 4 vCPUs (AMD EPYC).", "HSE06 single point with band energies (4 atoms, 108 k-points, bands at 9 k-points): 20 s on 16 vCPUs (AMD EPYC).", "HSE06 single point, 4 runs (8 k-points, cell with vacuum): from 7.0 min (20 atoms) to 23 min (28 atoms) on 16 vCPUs (AMD EPYC), summing to 60 min.", "Together these used 30 vCPU-hours.", "These runs were for 13 cuts of its faces together."]}}